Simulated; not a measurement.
{"formula": "Sr2LaCu4O8", "space_group": "Cmmm", "property": "magnetic ground state among collinear orders", "method": {"name": "r²SCAN", "program": "dft", "known_error": "On oxides and halides that come out as metals without a U in our tests, it told rightly whether a magnet has a net moment or is an antiferromagnet in 25 of 44, and gave moments to 32 of 38 that have no magnetic order. Its competing phases and elements may have used any of our builds. Put on one zero, their energies agreed within 0.13 meV per atom in nine of ten, but about one magnetic run in fifty ended in another state."}, "notes": ["The moments are spins alone, and a site's is that within a sphere whose radius is about 0.4 of its atom's shortest bond.", "A label such as Cu1 counts that element's sites, in the structure's order.", "Without a U, r²SCAN can turn an insulating oxide or halide with moments into a metal.", "r²SCAN can give a metal moments that are too large, or that the real one lacks, and can choose the wrong order."], "caution": "Some of these results are doubtful; see the notes after them.", "structure": {"cell": {"a": 3.866, "b": 26.844, "c": 3.809}, "sites": [["Sr", "4i", 0, 0.1363, 0], ["La", "2a", 0, 0, 0], ["Cu", "4j", 0, 0.2866, 0.5], ["Cu", "4j", 0, 0.4324, 0.5], ["O", "4i", 0, 0.4403, 0], ["O", "4j", 0, 0.0605, 0.5], ["O", "4j", 0, 0.2167, 0.5], ["O", "4j", 0, 0.3538, 0.5]], "relaxed_in": "r²SCAN", "starting_structure": "a calculated one, made by putting other elements into a structure from the Materials Project or the Crystallography Open Database and relaxing it with the learned potential PET-OMat"}, "values": {"magnetic_order": "antiferromagnetic", "kind_of_order_is_decided_in_this_method": true, "net_moment_μB_per_formula_unit": 0.0, "site_moments_μB": {"Cu1": [0.03, -0.03], "Cu2": [0.48, -0.48]}, "list_of_orders": [{"order": "the ground state's order (spins opposed in all of the Cu2–Cu2 pairs at 3.80 Å and all at 3.86 Å)", "energy_meV_per_magnetic_atom": -37}, {"order": "parallel spins (0.1 μB on Cu)", "energy_meV_per_magnetic_atom": 0}]}, "ground_state": {"method": "r²SCAN", "program": "dft", "energy_above_hull_meV_per_atom": 23}, "notes_on_the_results": {"notes": ["By their coarse meshes of k-points, the list's energies can be several meV off.", "In a separate calculation of its elastic constants at 0 K, a strain lowered the structure's energy, so it came out mechanically unstable. These values are for it undistorted.", "Spins are parallel out to 3.63 Å, and opposed in all of the Cu2–Cu2 pairs at 3.81 Å and in all at 3.87 Å. The spins form alternating (111) layers, 2.7 Å apart. The pairs that O bridges at over 140° are Cu–O–Cu at 3.81 Å (167°) and 3.87 Å (169°), all opposed.", "This is the lowest state found from 11 collinear starts. The list's distances and energies, per magnetic atom, are from rougher runs with fewer k-points, on the structure relaxed from parallel spins. With the two compared states relaxed and with the full k-points, this state lies 38 meV per magnetic atom below the state without moments. The atoms that count as magnetic here are half of the Cu."]}}